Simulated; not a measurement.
{"formula": "KLiP2O6", "space_group": "C2/c", "property": "Bader charges", "method": {"name": "r²SCAN, with Bader's analysis of the density", "program": "our DFT code", "known_error": "In our tests on over 100 crystals, our DFT code's and VASP's mean charges of an element differed by 0.01 e in the median, and by about 0.3 e at most, in perchlorates, where our DFT code's match a calculation with all the electrons."}, "notes": ["A Bader charge is not an oxidation state: in a salt it's usually smaller, and in an alloy it also counts how the atoms share the space.", "Our own script averages the atoms' charges, and gives any maximum of the density on a bond between two like atoms of a non-metal or metalloid to those atoms.", "The remaining notes are on the crystal's structure and ground state.", "The gap in r²SCAN is typically 20 to 30% too narrow, by our tests."], "structure": {"cell": {"a": 13.705, "b": 13.814, "c": 11.844, "beta": 90.34}, "sites": [["K", "8f", 0.1272, 0.1254, 0.4707], ["K", "8f", 0.1539, 0.3764, 0.0428], ["Li", "8f", 0.0688, 0.1868, 0.9338], ["Li", "8f", 0.1929, 0.4202, 0.3725], ["P", "4e", 0, 0.4788, 0.25], ["P", "4e", 0, 0.9639, 0.25], ["P", "8f", 0.0799, 0.3692, 0.5992], ["P", "8f", 0.1499, 0.0967, 0.1639], ["P", "8f", 0.2082, 0.2595, 0.7496], ["O", "8f", 0.0021, 0.0877, 0.6403], ["O", "8f", 0.0032, 0.4497, 0.6421], ["O", "8f", 0.0208, 0.2936, 0.5415], ["O", "8f", 0.0812, 0.1501, 0.0892], ["O", "8f", 0.0914, 0.0367, 0.2587], ["O", "8f", 0.0941, 0.426, 0.2586], ["O", "8f", 0.1194, 0.3308, 0.7193], ["O", "8f", 0.1605, 0.4167, 0.5359], ["O", "8f", 0.1918, 0.2277, 0.8684], ["O", "8f", 0.1985, 0.1701, 0.2543], ["O", "8f", 0.2259, 0.0347, 0.1115], ["O", "8f", 0.2227, 0.1887, 0.6571]], "relaxed_in": "r²SCAN", "starting_structure": "a measured one from the Crystallography Open Database"}, "values": {"mean_charges_e": {"K": 0.9, "Li": 0.91, "P": 3.86, "O": -1.59}, "mean_basin_volumes_Å3": {"K": 20.1, "Li": 3.1, "P": 2.9, "O": 17.7}}, "ground_state": {"method": "r²SCAN", "program": "our DFT code", "energy_above_hull_meV_per_atom": 0, "magnetic_order": "none"}, "notes_on_the_results": {"notes": ["The basins leave out 3% of the cell, where the density is under 0.001 electrons per bohr³."]}, "run_times": {"this_property": ["Our DFT code, r²SCAN single point with Bader charges (80 atoms, 32 k-points): 69 s on 16 vCPUs (AMD EPYC)."]}}